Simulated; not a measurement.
{"formula": "TbB4", "space_group": "P4/mbm", "property": "the elastic constants, and the bulk, shear and Young's moduli", "method": {"name": "small strains, starting from the crystal as relaxed in rev-vdW-DF2", "program": "VASP 6.6.1", "run_in": "rev-vdW-DF2", "as_run": ["VASP strained the relaxed crystal, in rev-vdW-DF2."], "in_general": "The cell is strained slightly along each independent direction, its atoms are relaxed, and the elastic constants are read from the stresses, in the ground state's own method and magnetic order. The moduli are Hill's means for a dense polycrystal at 0 K. They say how a perfect crystal gives at first, and nothing of when it yields or breaks. Our DFT code, VASP or ABINIT gives the forces and stresses, and our own scripts fit the constants to them. Outside our DFT code they also relax the atoms, and they correct VASP's stress for its cutoff.", "caveats": ["Our PAW files hold the 4f electrons of Tb in the core, as those of a trivalent ion, so its 4f moments and levels are left out unless a method treats that shell by name."]}, "notes": ["VASP strained the relaxed crystal, in rev-vdW-DF2."], "structure": {"cell": {"a": 7.095, "c": 4.017}, "sites": [["Tb", "4g", 0.1825, 0.6825, 0], ["B", "4e", 0, 0, 0.203], ["B", "4h", 0.4129, 0.9129, 0.5], ["B", "8j", 0.0387, 0.1763, 0.5]], "relaxed_in": "rev-vdW-DF2", "starting_structure": "a measured one from the Crystallography Open Database"}, "values": {"bulk_modulus_in_GPa": 184, "shear_modulus_in_GPa": 148, "Young's_modulus_in_GPa": 351}, "notes_on_the_results": {"notes": ["Elastic constants in GPa (atoms relaxed under strains of about 2%, x along a and y in the plane of a and b): C₁₁ = 451, C₁₂ = 81.4, C₁₃ = 39.2, C₃₃ = 441, C₄₄ = 117, C₆₆ = 134.", "A polycrystal, by Hill's mean: bulk modulus 184 GPa, shear modulus 148 GPa, Young's modulus 351 GPa, Poisson's ratio 0.18."]}, "run_times": {"this_calculation": ["The learned potential PET-OMat, finite-difference Hessian to precondition DFT's relaxation, 4 runs (20 atoms): 9 to 10 s each on 4 vCPUs (AMD EPYC), summing to 39 s.", "VASP, rev-vdW-DF2 relaxation in a fixed cell for the elastic constants, 4 runs (20 atoms, 896 k-points, 3 steps): 6.2 to 11 min each on 32 vCPUs (AMD EPYC), summing to 33 min.", "Together these used 18 vCPU-hours."]}}